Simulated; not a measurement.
{"formula": "PbBi2Nb2O9", "space_group": "Cmc2_1", "property": "spin–orbit splittings at the band edges", "method": {"name": "r²SCAN with spin–orbit coupling", "program": "dft", "known_error": "In our tests on 11 semiconductors with no atom heavier than tellurium, r²SCAN's split-off energies were typically 5% under the measured ones (in Carrier and Wei, arXiv:cond-mat/0403409), while its gaps are usually too narrow, and its spin splittings have had only one test against measurement (Sakano et al., arXiv:1205.3005)."}, "notes": ["The bands, and so the gap, were made self-consistent with spin–orbit coupling, with no atom moved.", "Coordinates of k are in the reciprocal axes of the conventional cell."], "structure": {"cell": {"a": 24.987, "b": 5.599, "c": 5.64}, "sites": [["Pb", "4a", 0, 0.2457, 0], ["Bi", "8b", 0.2001, 0.2788, 0.062], ["Nb", "8b", 0.0848, 0.2496, 0.4782], ["O", "4a", 0, 0.2095, 0.4309], ["O", "8b", 0.071, 0.4879, 0.7079], ["O", "8b", 0.0858, 0.0204, 0.1792], ["O", "8b", 0.158, 0.3081, 0.4372], ["O", "8b", 0.2498, 0.0199, 0.2608]], "relaxed_in": "r²SCAN", "starting_structure": "a calculated one from the Materials Project"}, "values": {"r²SCAN_gap_without_the_coupling_eV": 2.72, "r²SCAN_gap_with_the_coupling_eV": 2.62, "valence_top_at": "near k = (0.17, 0.5, 0.5)", "conduction_bottom_at": "near k = (0.67, 0, 0)", "valence_spin_splitting_meV": 0, "conduction_spin_splitting_meV": 62, "conduction_spin_splitting_coefficient_α_eV_Å": 0.46}, "measured": ["Measured: band gap 2.88 eV.", "Measured: optical gap 2.88 eV.", "Measured: optical gap 2.88 eV (at an unstated temperature, by diffuse reflectance, on a powder)."], "ground_state": {"method": "r²SCAN", "program": "dft", "energy_above_hull_meV_per_atom": 0, "magnetic_order": "none"}, "notes_on_the_results": {"notes": ["Without the coupling, neither edge is a threefold level that lies clear of the other bands, so no split-off energy is given.", "Spins at the valence edge: the band's two branches lie within 1 meV of each other. At the zone-boundary point k = (0.5, 0.5, 0.5) the level is fourfold, or nearly, so no one linear coefficient describes it. In the directions that were tried, a step of 0.004 Å⁻¹ parts the two levels nearest the gap as an α of up to 0.06 eV Å would, which doesn't count.", "Spins at the conduction edge: the band's two branches lie 62 meV apart. The edge lies 0.084 Å⁻¹ from the zone-boundary point k = (1, 0, 0), where time reversal makes them meet, and 18 meV lower than the band there. Near that point they part by 2αk, with a linear coefficient α of 0.46 eV Å along [1 0 0], 0.37 along [0 1 0], and next to nothing at right angles to both. The spins keep mostly to one axis, along [0 1 0]. Their component along it makes up 100% of their squared length, with each direction of k weighted by its splitting squared. But the spin–orbit field that splits the branches keeps less to one axis than the spins do, since they follow it more fully along some axes than along others. The field's share, which is the largest α² over the sum of α² along α's three principal axes, is 61%, and counts as the overall share. Rashba's pattern makes up 45% of the spins' squared length, with the same weights.", "The remaining notes are on the crystal's structure and ground state.", "Without spin–orbit coupling, a wide gap in r²SCAN of an oxide of Bi is typically within about 10% of the measured edge of absorption."]}, "run_times": {"this_property": ["r²SCAN+SOC single point with band energies (28 atoms, 36 k-points, with a search for the band edges over many further k-points): 2.5 min on 16 vCPUs (AMD EPYC)."]}}